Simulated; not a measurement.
{"formula": "CsFe2Se3", "space_group": "Cmcm", "property": "surface energy and band edges", "of": {"face": "(1 1 0)", "termination": "Se, with Cs at 0.34 Å beneath it as cut"}, "method": {"name": "r²SCAN+rVV10 on a slab, with HSE06 for the band edges that are marked so", "program": "dft", "known_error": "Magnets with a gap are untested, and on ten faces of other crystals ionisation energies were on average 0.8 eV too low in r²SCAN and 0.4 eV off in HSE06, and up to 1.7 and 1.1 too low."}, "notes": ["The slab was started in the crystal's magnetic order, and no other was tried at the face.", "The moments are sizes, for each element's outermost atoms, however deep those lie. Each is within a sphere whose radius is about 0.4 of its atom's shortest bond, so a change in that bond at the face changes the value by that alone.", "The cut breaks 13.7 Cs–Se (3.68 to 3.95 Å) bonds per nm², for the two new faces together.", "The slab's atoms weren't shaken in DFT, so any distortion that orders the orbitals at the face may have been missed. In our tests with a U on six faces whose ions have a choice of orbitals, shaking lowered two surface energies, by 12 and 23%.", "The slab is bare and stoichiometric. A learned potential (PET-OMat) chose its cut and starting positions, from which r²SCAN+rVV10 relaxed it, with its middle held. A reconstruction may have been missed.", "The remaining notes are on the crystal's structure and ground state.", "Without a U, the gap in r²SCAN+rVV10 of a compound with moments on an open d shell can be several times too narrow.", "r²SCAN+rVV10 can choose the wrong magnetic order, or give one to a crystal that really has none."], "values": {"surface_energy_J_per_m2": 0.23, "ionisation_energy_eV": 4.54, "electron_affinity_eV": 3.26, "ionisation_energy_hse06_eV": 5.07, "electron_affinity_hse06_eV": 2.99, "gap_at_face_eV": 1.29, "tensile_surface_stress_averaged_over_directions_N_per_m": 0.1, "outer_atoms_move_out_from_slab_middle_A": {"Se": 0.01}, "moment_within_spheres_of_topmost_atoms_μB": {"Fe": 3.2}, "their_moment_within_spheres_in_the_crystal_μB": {"Fe": 3.19}}, "structure": {"cell": {"a": 9.711, "b": 11.84, "c": 5.733}, "sites": [["Cs", "4c", 0, 0.1626, 0.25], ["Fe", "8e", 0.3615, 0, 0], ["Se", "4c", 0, 0.6225, 0.25], ["Se", "8g", 0.2295, 0.8874, 0.25]], "relaxed_in": "r²SCAN+rVV10", "starting_structure": "a calculated one from the Materials Project", "slab": {"atoms": 48, "thickness_A": 30.0, "surface_cell": {"a": 5.73, "b": 7.66, "gamma": 90.0}}}, "ground_state": {"method": "r²SCAN+rVV10", "program": "dft", "energy_above_hull_meV_per_atom": 0, "magnetic_order": "antiferromagnetic"}, "run_times": {"this_property": ["The learned potential PET-OMat, first guess at the structure, which DFT may not use (24 atoms): 10 s on 4 vCPUs (AMD EPYC).", "The learned potential PET-OMat, screening and relaxations of candidate slabs, 3 runs (at most 96 atoms): from 39 s (1 face) to 7.1 min (12 faces) on 16 vCPUs (AMD EPYC), summing to 11 min.", "r²SCAN+rVV10 relaxation in a fixed cell, 6 runs (spin-polarised, cell with vacuum): from 36 s (48 atoms, 3 k-points, 4 steps) to 4.7 min (72 atoms, 8 k-points, 6 steps) on 16 vCPUs (AMD EPYC), summing to 9.8 min.", "r²SCAN+rVV10 single point, 12 runs (spin-polarised): from 13 s (24 atoms, 6 k-points, cell with vacuum) to 3.2 min (72 atoms, 10 k-points, cell with vacuum) on 16 vCPUs (AMD EPYC), summing to 12 min.", "r²SCAN+rVV10 single point with band energies, 4 runs (spin-polarised): from 10 s (24 atoms, 12 k-points, bands at 1 k-point) to 9.1 min (72 atoms, 10 k-points, bands at 18 k-points, cell with vacuum) on 16 vCPUs (AMD EPYC), summing to 17 min.", "HSE06 single point with band energies (24 atoms, 12 k-points, bands at 5 k-points, spin-polarised): 62 s on 32 vCPUs (AMD EPYC).", "HSE06 single point, 3 runs (spin-polarised, cell with vacuum): from 2.2 min (24 atoms, 6 k-points) to 13 min (48 atoms, 6 k-points) on 16 vCPUs (AMD EPYC), summing to 23 min.", "Together these used 20 vCPU-hours.", "These runs were for 3 cuts of its faces together."]}}